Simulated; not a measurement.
{"formula": "Ca2Pd5Zn2In", "space_group": "P4/mbm", "property": "orbital make-up of the electronic states", "method": {"name": "r²SCAN, with Löwdin's projections of the states", "program": "our DFT code", "known_error": "In our tests on 61 crystals, our DFT code and VASP agreed within 0.05 eV on a centre and 1 point on a share nine times in ten, but another choice of orbitals often changes a share by 10 to 60% of itself, and typically moves a centre by 0.1 eV, or by 0.3 for an early metal's d and 0.7 for a metal's p."}, "notes": ["Our DFT code projects the states on free atoms' orbitals, made orthogonal by Löwdin's method, and our own script averages over energy, so counts and shares are approximate.", "A shell's centre is the mean energy of the middle 80% of its filled states, over all its element's atoms, and its marks are the means around their 10% and 90% points. Its count includes its share of the bonds, so a formally empty shell has one too.", "In our tests against measurement (in arXiv:1505.05245 and arXiv:2007.11150), r²SCAN put the d states of Zn and Cd 1.6 to 3.2 eV too high.", "Energies are from the Fermi level, and states are counted down to −12 eV, or −17 for Zn 3d, In 5s and In 5p. A shell may have gaps between its marks, so its centre is a mean and needn't be a level. Weight in a distant band can pull a mark far out, and the centre too.", "Densities of states are of both spins, and are converged to about 5%, except beside narrow peaks and in dips. Those at the Fermi level are averaged over about 0.1 eV, so beside a steep edge they take in its tail.", "The rest of the states lies in shells that aren't named, such as most elements' outer s, or in no orbital, as between the atoms. Most metals' empty p shells aren't projected on, so their neighbours' counts and shares take in part of that weight.", "The empty d shell of Ca is projected on for the shares, and not for the counts.", "The d shell of Ca is wide enough to take in part of the neighbours' states, so its weight at the Fermi level can be too high.", "These states are calculated without spin–orbit coupling, which would split In 5p."], "structure": {"cell": {"a": 9.779, "c": 3.712}, "sites": [["Ca", "4g", 0.1751, 0.6751, 0], ["Pd", "2c", 0, 0.5, 0.5], ["Pd", "8j", 0.0675, 0.2069, 0.5], ["Zn", "4g", 0.3775, 0.8775, 0], ["In", "2a", 0, 0, 0]], "relaxed_in": "r²SCAN", "starting_structure": "a calculated one from the Alexandria database"}, "values": {"filled_shells": {"Pd 4d": {"electrons_per_atom": 9.5, "centre_eV": -2.96, "lower_mark_eV": -4.3, "upper_mark_eV": -1.8}, "Zn 3d": {"electrons_per_atom": 10.0, "centre_eV": -7.45, "lower_mark_eV": -7.6, "upper_mark_eV": -6.9}, "In 5s": {"electrons_per_atom": 1.3, "centre_eV": -5.78, "lower_mark_eV": -7.7, "upper_mark_eV": -1.5}, "In 5p": {"electrons_per_atom": 2.4, "centre_eV": -2.54, "lower_mark_eV": -5.2, "upper_mark_eV": -0.3}}, "states_at_the_fermi_level_per_eV_per_atom": 0.29, "mean_states_per_eV_per_atom_in_ranges_from_the_fermi_level": {"−1.5 to 0 eV": 0.35, "−0.3 to 0 eV": 0.36, "0 to 0.3 eV": 0.24, "0 to 1.5 eV": 0.35}, "shares_at_the_fermi_level_percent": {"Pd 4d": 27, "In 5p": 22, "Ca 3d": 14, "In 5s": 3, "the rest": 35}, "states_at_the_fermi_level_per_eV_per_atom_of_its_element": {"Ca 3d": 0.2, "Pd 4d": 0.16, "Zn 3d": 0.006, "In 5s": 0.074, "In 5p": 0.64}}, "ground_state": {"method": "r²SCAN", "program": "our DFT code", "energy_above_hull_meV_per_atom": 3, "magnetic_order": "none"}, "notes_on_the_results": {"notes": ["Within 1.5 eV of the Fermi level the density of states, per eV and atom and averaged over about 0.1 eV, is highest (0.55) at +1.30 eV. Within 1.5 eV of the Fermi level it is lowest (0.22) at +0.45 eV."]}, "run_times": {"this_property": ["Our DFT code, r²SCAN single point with density of states, 2 runs (20 atoms, 160 k-points, 882-point k-mesh for the density of states): 68 to 77 s each on 16 vCPUs (Intel Xeon).", "Of these, the runs added for the analysis of the shells (methods run: r²SCAN) used 21 vCPU-minutes.", "Of these, the runs added for the analysis of the Fermi level (methods run: r²SCAN) used 18 vCPU-minutes.", "A calculation may also rest on runs that weren't added for it."]}}